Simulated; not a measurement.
{"formula": "La3SbO3", "space_group": "C2/m", "property": "Seebeck coefficient against doping and temperature", "of": {"carriers": "holes"}, "method": {"name": "Boltzmann equation at a constant relaxation time, on HSE06's bands with spin–orbit coupling, as our own script fitted them to its levels and r²SCAN's", "program": "The DFT code and BoltzTraP2 26.3.1", "known_error": "In our tests on 16 doped crystals with gaps under 1 eV in r²SCAN, it missed 66 measured coefficients by 20 μV/K in the median, and nine in ten by under 70."}, "notes": ["BoltzTraP2 interpolated the bands from 692 k-points that symmetry leaves distinct, and misses further points near the edges by about 2 meV.", "Each mass is that of one parabolic band with as many holes and the same conductivity or Seebeck coefficient. Those are of the holes alone, and count the undoped crystal's own among them.", "While one sign of carrier conducts, the coefficient depends on how the relaxation time changes with energy, and not on its length. The second set of values has scattering in proportion to the density of states, which in doped crystals missed measurements by more, nearly always falling short, and sometimes had the wrong sign.", "The highest power factor is sought among the dopings of 10¹⁷ to 10²¹ per cm³ that give the coefficient the carriers' own sign, and leave the Fermi level within 0.5 eV of the gap.", "Doping only moves the Fermi level in the static crystal's bands, which is crude at 10²¹ per cm³. Phonon drag and polarons are left out, and whether the crystal can be so doped or so heated isn't calculated."], "caution": "Some of these results are doubtful; see the notes after them.", "values": {"net_doping_per_cm3": [1e+18, 1e+19, 1e+20, 1e+21], "seebeck_coefficient_microvolt_per_K": {"300 K": [535, 339, 162, 36], "600 K": [632, 434, 242, 63], "900 K": [667, 474, 278, 81]}, "seebeck_coefficient_with_scattering_by_density_of_states_microvolt_per_K": {"300 K": [469, 274, 104, 61], "600 K": [582, 386, 203, 87], "900 K": [650, 456, 266, 104]}, "seebeck_coefficient_by_axis_microvolt_per_K": {"best conducting": {"300 K": [537, 341, 164, 37], "600 K": [635, 437, 244, 64], "900 K": [673, 476, 280, 82]}, "second": {"300 K": [493, 296, 108, -41], "600 K": [555, 357, 159, -37], "900 K": [483, 386, 188, -21]}, "third": {"300 K": [517, 319, 128, -50], "600 K": [572, 374, 174, -41], "900 K": [408, 398, 200, -19]}}, "conductivity_over_relaxation_time_1e18_per_ohm_m_s": {"300 K": [0.078, 0.77, 7.5, 62], "600 K": [0.071, 0.71, 6.9, 60], "900 K": [0.067, 0.66, 6.5, 58]}, "conductivity_over_relaxation_time_by_axis_1e18_per_ohm_m_s": {"best conducting": {"300 K": [0.22, 2.2, 21, 190], "600 K": [0.21, 2.0, 20, 180], "900 K": [0.2, 1.9, 19, 170]}, "second": {"300 K": [0.0095, 0.093, 0.73, 0.96], "600 K": [0.0053, 0.052, 0.44, 0.93], "900 K": [0.0036, 0.033, 0.29, 0.85]}, "third": {"300 K": [0.0036, 0.035, 0.32, 0.54], "600 K": [0.0024, 0.023, 0.21, 0.51], "900 K": [0.0018, 0.016, 0.14, 0.46]}}, "undoped_seebeck_coefficient_microvolt_per_K": {"600 K": 636, "900 K": 524}, "undoped_seebeck_coefficient_with_scattering_by_density_of_states_microvolt_per_K": {"600 K": 821, "900 K": 681}, "undoped_seebeck_coefficient_by_axis_microvolt_per_K": {"best conducting": {"600 K": 1124, "900 K": 784}, "second": {"600 K": -1021, "900 K": -746}, "third": {"600 K": -892, "900 K": -677}}, "undoped_conductivity_over_relaxation_time_1e18_per_ohm_m_s": {"600 K": 7.6e-05, "900 K": 0.0087}, "undoped_conductivity_over_relaxation_time_by_axis_1e18_per_ohm_m_s": {"best conducting": {"600 K": 0.00018, "900 K": 0.022}, "second": {"600 K": 3.5e-05, "900 K": 0.0029}, "third": {"600 K": 1.8e-05, "900 K": 0.0017}}, "undoped_carriers_of_each_sign_per_cm3": {"600 K": 830000000000000.0, "900 K": 1.1e+17}, "fermi_level_below_the_valence_band_top_eV": {"300 K": [-0.09, -0.03, 0.04, 0.22], "600 K": [-0.25, -0.13, 0.0, 0.22], "900 K": [-0.42, -0.24, -0.06, 0.22]}, "conductivity_mass_in_electron_masses": {"300 K": [0.36, 0.36, 0.38, 0.45], "600 K": [0.4, 0.4, 0.41, 0.47], "900 K": [0.42, 0.43, 0.43, 0.49]}, "seebeck_mass_in_electron_masses": {"300 K": [1.4, 1.4, 1.5, 1.2], "600 K": [1.5, 1.5, 1.5, 1.1], "900 K": [1.3, 1.3, 1.3, 0.94]}, "highest_power_factor_over_relaxation_time_1e10_W_per_m_K2_s": {"300 K": 22, "600 K": 49, "900 K": 66}, "doping_at_that_power_factor_per_cm3": {"300 K": 3e+20, "600 K": 3e+20, "900 K": 3e+20}, "seebeck_coefficient_at_that_power_factor_microvolt_per_K": {"300 K": 106, "600 K": 158, "900 K": 178}, "gap_of_these_bands_eV": 1.26}, "structure": {"cell": {"a": 13.893, "b": 4.123, "c": 12.379, "beta": 118.66}, "sites": [["La", "4i", 0.1192, 0, 0.4442], ["La", "4i", 0.1279, 0, 0.8989], ["La", "4i", 0.3462, 0, 0.7933], ["Sb", "4i", 0.377, 0, 0.317], ["O", "4i", 0.064, 0, 0.2024], ["O", "4i", 0.3104, 0, 0.589], ["O", "4i", 0.3392, 0, 0.9883]], "relaxed_in": "r²SCAN", "starting_structure": "a measured one from the Crystallography Open Database"}, "ground_state": {"method": "r²SCAN", "program": "dft", "energy_above_hull_meV_per_atom": 0, "magnetic_order": "none"}, "notes_on_the_results": {"notes": ["The bands are r²SCAN's, corrected by a fit to HSE06's own levels at 53 k-points. Near the edges the fit misses a point that is left out of it by about 12 meV, on average.", "The bands have a gap of 1.26 eV, against a gap of 0.97 eV in r²SCAN with spin–orbit coupling. HSE06 places f bands only roughly, so these results would be unreliable if the narrow f bands of La lay near a band edge, which this calculation doesn't tell.", "Within 0.3 eV of their top, the valence bands have maxima at Γ (one valley) and at the zone-boundary point k = (0, 0, 0.5) (one valley, 0.08 eV lower). Here k is in the reciprocal axes of the conventional cell. Near the conduction band's bottom the fit misses one of HSE06's own levels by 25 meV. Valleys with a barrier of under 15 meV between them count as one.", "The undoped values hang on the gap, and the coefficient above all on the assumption that electrons and holes have the same relaxation time. At 600 K they hold only for a perfect crystal, since a real one's defects can outnumber so few carriers. At 600 K the coefficient can be tens of μV/K off, since the sums count no state over 18 kT from the Fermi level. At 300 K the gap is too wide for the sums to give them.", "The values without an axis are for grains of all orientations side by side. In so low a symmetry the axes are the conductivity's principal ones, which are found anew at each doping and temperature. It can conduct under 5% as well along the second and along the third as it does at best, so the coefficient there is of little use, and a few carriers of the other sign can set it.", "The remaining notes are on the crystal's structure and ground state.", "At its size, the gap in r²SCAN is typically 20 to 40% too narrow, by our tests, and can be under half the real one."]}, "run_times": {"this_property": ["r²SCAN+SOC single point with band energies, 13 runs (14 atoms, 80 k-points): from 29 s (bands at 9 k-points) to 78 s (bands at 84 k-points) on 16 vCPUs (AMD EPYC), summing to 12 min.", "Gaussian-process model of a hybrid's correction to the bands, 4 runs: 4 to 6 s each on 4 vCPUs (AMD EPYC), summing to 20 s.", "HSE06+SOC single point with band energies, 4 runs (14 atoms, 24 k-points, light settings): from 1.8 min (bands at 9 k-points) to 2.2 min (bands at 12 k-points) on 32 vCPUs (AMD EPYC), summing to 8.0 min.", "BoltzTraP2, band interpolation and Boltzmann transport (14 atoms, 10 bands, 692 irreducible k-points): 20 s on 4 vCPUs (AMD EPYC).", "BoltzTraP2, band interpolation and search for valleys (14 atoms, 10 bands, 692 irreducible k-points): 19 s on 4 vCPUs (AMD EPYC).", "Together these used 7.4 vCPU-hours."]}}